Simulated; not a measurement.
{"formula": "FeNi4Zn5", "space_group": "P4/mmm", "property": "magnetocrystalline anisotropy and orbital moments", "method": {"name": "r²SCAN with spin–orbit coupling, in the projected form, by second variation, summed by tetrahedra", "program": "dft", "known_error": "On 20 ferromagnetic metals in our tests, given their measured structures and orders, it had the measured easy direction for 16 and the anisotropy constant within a factor of two for 10, but another order can reverse its sign. r²SCAN has no unique form for spins that can tilt. On 60 random magnets with small cells, in the DFT code but with smearing, older PAW data and coarser k-meshes, the spin–orbit part in its multicollinear form, which we trust less, differed from the projected form's by a median of 21%, and had the other sign for 6. In the projected form, second variation came within 10% of self-consistent runs for 56 of the 58 of those that had both."}, "notes": ["The anisotropy is for 0 K, and includes the dipolar energy. We haven't tested the orbital moments against measurements.", "An element's sites are numbered as they come in the structure.", "The remaining notes are on the crystal's structure and ground state.", "r²SCAN puts the magnetic metals Cr, Fe and Co too low in energy beside many of their compounds, so one that has been made can seem unstable, most of all where that element is among its competing phases.", "r²SCAN can give a metal moments that are too large, or that the real one lacks, and can choose the wrong order."], "caution": "The crystal's structure or ground state is in some doubt; see the notes after the results.", "structure": {"cell": {"a": 2.661, "c": 16.643}, "sites": [["Fe", "1a", 0, 0, 0], ["Ni", "2g", 0, 0, 0.2074], ["Ni", "2g", 0, 0, 0.4026], ["Zn", "1d", 0.5, 0.5, 0.5], ["Zn", "2h", 0.5, 0.5, 0.1097], ["Zn", "2h", 0.5, 0.5, 0.305]], "relaxed_in": "r²SCAN", "starting_structure": "a calculated one from the Alexandria database"}, "values": {"anisotropy_constant_MJ_per_m3": 0.24, "anisotropy_energy_meV_per_magnetic_atom": 0.18, "easy_axis": "c", "direction_is_clear_of_the_k_point_error": true, "orbital_moments_μB": {"spins along c": {"Fe": 0.062, "Ni1": 0.004}, "spins along a": {"Fe": 0.064, "Ni1": 0.004}}}, "ground_state": {"method": "r²SCAN", "program": "dft", "energy_above_hull_meV_per_atom": 26, "magnetic_order": "antiferromagnetic", "kind_of_order_is_decided_in_this_method": false}, "notes_on_the_results": {"notes": ["In the calculated order, spins are parallel out to 16.19 Å, and opposed in all of the Fe–Fe pairs at 16.64 Å and in none at 16.83 Å. The real crystal's pattern can be another.", "Spin–orbit coupling is added to the collinear state by second variation. In r²SCAN the spin moments within atomic spheres are Fe ±2.82, Ni1 ±0.08, Zn2 ±0.03 μB.", "The easy axis is c. Spins at right angles to it, along a, cost 0.178 meV per magnetic atom more, so K = 0.242 MJ/m³, to within about 0.004 from the k-points and how they are summed.", "In meV per magnetic atom, the energy along a less that along c is made of +0.315 from spin–orbit coupling in second variation with smearing, +0.000 from removing the smearing and −0.138 from the dipolar fields between the atoms (without a sample's shape). Half the change in each element's spin–orbit energy is Fe +0.198, Ni +0.057, Zn +0.056. That splits what two elements cause together equally between them, and would add up to the first part if second order were exact.", "Orbital moments are means over a site's atoms, projected on orthogonalised (Löwdin) atomic orbitals, in second variation, and positive where parallel to the atom's spin.", "The dipolar part is summed over the spin density of the run without spin–orbit coupling. It leaves out each atom's field on itself, taking an atom to be all the points that lie nearest to it. With touching spheres as the atoms, it would be −0.136 meV per magnetic atom, in place of −0.138.", "In its projected form, r²SCAN sees the spin density only along the direction that is being tested, so a tilt of the spins away from that direction has no exchange field.", "The finest k-mesh has 1,568 points. The directions' energies are summed on it by tetrahedra, which have no smearing but converge more slowly with the k-mesh. The density, the spin and orbital moments and the elements' shares have a Gaussian smearing of 0.1 eV. The PAW data and the cutoff, of 561 eV, are the defaults of the DFT code.", "The remaining notes are on the crystal's structure and ground state.", "The magnetic order is undecided, since the lowest states are too close to rank with confidence."]}, "run_times": {"this_property": ["r²SCAN single point (20 atoms, 196 k-points, spin-polarised): 16 s on 8 vCPUs (Intel Xeon).", "NumPy and SciPy, dipolar sum over the spin density: 6 s on 8 vCPUs (Intel Xeon).", "r²SCAN single point with force-theorem magnetic anisotropy, continued from the converged state, 2 runs (20 atoms, 196 k-points, spin-polarised): 86 s and 4.8 min (1,568-point k-mesh for the non-self-consistent bands) on 8 vCPUs (Intel Xeon).", "Together these used 53 vCPU-minutes."]}}